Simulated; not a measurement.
{"formula": "SrMgP2O7", "space_group": "P2_1/c", "property": "lattice thermal conductivity", "of": {"temperature_K": 600}, "method": {"name": "the phonons' Boltzmann equation with three-phonon, four-phonon and isotope scattering, and wave-like tunnelling between branches, on forces from r²SCAN", "program": "The DFT code, phono3py 4.13 and FourPhonon 1.3, with our own scripts for the force constants", "known_error": "In our test of r²SCAN near 300 K on 7 crystals with such strongly damped phonons, it was typically a factor of 1.4 from the measured value, and mostly too low."}, "notes": ["The conductivity is a mean over directions, for the perfect lattice as it is at 0 K, whether or not that survives to this temperature.", "The force constants were fitted to the forces in 70 randomly displaced supercells, with Born charges found by perturbation theory with r²SCAN.", "The strongest bonds set the cubic forces' share, which says little of a loosely held atom.", "The carriers' medians are weighted by the heat that each mode carries, and that of the free path needn't be the product of the other two. These medians follow whichever modes still carry the heat, so more scattering can raise them.", "Branches are counted from the lowest at each wavevector.", "The phonons' mesh has 105 wavevectors, and a listed mode's share of the heat is that of all its equivalent wavevectors together. The modes nearest Γ also stand for the longer waves that the mesh misses, so their shares, and those of the lowest frequencies, depend on the mesh. The four-phonon rates are sampled at random, so the lifetime and share of a mode that is scattered mostly that way can be far off.", "Tunnelling between branches is in the conductivity, and is left out of the shares of the heat and of the medians.", "An element's sites are numbered in the order in which the structure lists them.", "Wavevectors q are in the reciprocal axes of the conventional cell.", "The remaining notes are on the crystal's structure and ground state.", "The gap in r²SCAN is typically 20 to 30% too narrow, by our tests."], "caution": "Some of these results are doubtful; see the notes after them.", "structure": {"cell": {"a": 5.312, "b": 8.291, "c": 13.748, "beta": 112.15}, "sites": [["Sr", "4e", 0.0077, 0.1609, 0.2213], ["Mg", "4e", 0.2854, 0.6493, 0.6089], ["P", "4e", 0.3355, 0.2, 0.02], ["P", "4e", 0.4218, 0.0352, 0.6672], ["O", "4e", 0.1081, 0.1892, 0.9123], ["O", "4e", 0.203, 0.0635, 0.7109], ["O", "4e", 0.2748, 0.0966, 0.1007], ["O", "4e", 0.312, 0.6165, 0.7642], ["O", "4e", 0.3239, 0.1143, 0.5526], ["O", "4e", 0.3797, 0.668, 0.4773], ["O", "4e", 0.4734, 0.6409, 0.1534]], "relaxed_in": "r²SCAN", "starting_structure": "a measured one from the Crystallography Open Database"}, "values": {"conductivity_W_per_m_K": 1.4, "conductivity_by_axis_W_per_m_K": {"a": 1.5, "b": 1.6, "c": 1.4}, "principal_conductivities_W_per_m_K": [1.1, 1.6, 1.6], "isotopically_pure_conductivity_W_per_m_K": 1.4, "conductivity_in_100_nm_grains_W_per_m_K": 1.4, "conductivity_by_axis_within_one_100_nm_grain_W_per_m_K": {"a": 1.4, "b": 1.5, "c": 1.3}, "frequency_below_which_heat_is_carried_in_100_nm_grains_cm-1": {"50%": 65, "90%": 302}, "percent_of_heat_by_the_lowest_three_branches_in_100_nm_grains": 54, "lattice_thermal_diffusivity_mm2_per_s": 0.52, "isochoric_heat_capacity_MJ_per_m3_K": 2.8, "heat_carriers": {"median_free_path_nm": 7.6, "median_speed_km_per_s": 2.9, "median_lifetime_ps": 2.4, "percent_of_heat_capacity_that_carries_half_the_heat": 0.5}, "frequency_below_which_heat_is_carried_cm-1": {"50%": 63, "90%": 269}, "percent_of_heat_by_frequency_cm-1": {"0 to 50": 40, "50 to 100": 33, "100 to 150": 9, "150 to 200": 6, "200 to 250": 2, "250 to 300": 2, "300 to 350": 2, "350 to 400": 2, "400 to 450": 1, "over 450": 5}, "percent_of_heat_by_branch": {"1": 22, "2": 24, "3": 11, "4": 6, "5": 7, "6": 1, "7 to 132": 29}, "modes_that_carry_the_most_heat": [{"branch": 5, "at": "q = (1/7, 0, −1/3)", "equivalent_wavevectors": 2, "frequency_cm-1": 66, "speed_km_per_s": 5.7, "lifetime_ps": 4.0, "percent_of_heat": 4.6}, {"branch": 1, "at": "q = (0, 0, 1/3)", "equivalent_wavevectors": 2, "frequency_cm-1": 29, "speed_km_per_s": 3.3, "lifetime_ps": 9.5, "percent_of_heat": 3.5}, {"branch": 2, "at": "q = (0, 0, 1/3)", "equivalent_wavevectors": 2, "frequency_cm-1": 32, "speed_km_per_s": 3.6, "lifetime_ps": 6.9, "percent_of_heat": 3.1}, {"branch": 2, "at": "q = (0, 1/5, 0)", "equivalent_wavevectors": 2, "frequency_cm-1": 33, "speed_km_per_s": 4.0, "lifetime_ps": 6.5, "percent_of_heat": 3.0}, {"branch": 2, "at": "q = (1/7, 1/5, 0)", "equivalent_wavevectors": 4, "frequency_cm-1": 46, "speed_km_per_s": 3.5, "lifetime_ps": 4.3, "percent_of_heat": 2.9}, {"branch": 1, "at": "q = (0, 1/5, 0)", "equivalent_wavevectors": 2, "frequency_cm-1": 25, "speed_km_per_s": 3.0, "lifetime_ps": 10, "percent_of_heat": 2.8}, {"branch": 2, "at": "q = (1/7, 0, −1/3)", "equivalent_wavevectors": 2, "frequency_cm-1": 41, "speed_km_per_s": 3.9, "lifetime_ps": 5.2, "percent_of_heat": 2.8}, {"branch": 2, "at": "q = (0, 1/5, 1/3)", "equivalent_wavevectors": 4, "frequency_cm-1": 44, "speed_km_per_s": 3.5, "lifetime_ps": 4.1, "percent_of_heat": 2.8}], "heat_capacity_weighted_anharmonic_linewidth_percent_of_frequency": 4.4, "cubic_forces_at_classical_thermal_displacements_percent_of_harmonic": 19, "four_phonon_percent_of_heat_carrying_phonons_scattering": 19, "tunnelling_percent_of_conductivity": 44}, "ground_state": {"method": "r²SCAN", "program": "dft", "energy_above_hull_meV_per_atom": 0, "magnetic_order": "none"}, "notes_on_the_results": {"notes": ["The direction of the lowest principal value lies 27° from the normal to a and b.", "The conductivity would be 18% higher without four-phonon scattering, and unchanged in the relaxation-time approximation.", "Our own correction for the longest sound waves, which phono3py's mesh samples poorly, gives 11% of the conductivity.", "The grains' walls are taken to scatter every phonon. The conductivity in grains includes 0.64 W/(m K) of tunnelling, which was calculated again with the walls' scattering added to the modes' widths. The values by axis within one grain include tunnelling.", "Tunnelling isn't calculated again for the mean values without four-phonon scattering and with one isotope of each element, but is held at 0.64 W/(m K).", "By the fitted force constants, the lowest optical mode at Γ is 64 cm⁻¹, moving the atoms mostly along b, with 63% of its kinetic energy on Sr, 23% on O and 11% on P; and the lowest mode of the waves that double the cell, at q = (0, 0, 1/2), is 43 cm⁻¹, moving the atoms mostly along b, with 39% of its kinetic energy on Sr, 35% on O and 19% on P (10% on P2). A mode can be low because its atoms are heavy, so these shares needn't show which atom is held most loosely.", "At 600 K its phonons are strongly damped. Heat then also shifts their frequencies, which is left out, and can change the value by a third or more.", "A separate calculation of its harmonic spectrum, by frozen waves, found no imaginary mode at its own wavevectors."]}, "run_times": {"this_property": ["Drawing of randomly displaced supercells: 4 s on 4 vCPUs (AMD EPYC).", "r²SCAN single point, 74 runs: from 10 s (132 atoms, 2 k-points) to 44 s (220 atoms, 3 k-points) on 16 vCPUs (AMD EPYC), summing to 27 min.", "r²SCAN DFPT permittivity and Born charges with their ground state (44 atoms, 24 k-points, further k-points of its own for the field's response): 41 s on 16 vCPUs (AMD EPYC).", "phono3py and FourPhonon, phonon Boltzmann transport with three-phonon scattering and randomly sampled four-phonon processes, after a fit of force constants to given forces (44 atoms, 105 three-phonon q-points): 22 min on 16 vCPUs (AMD EPYC).", "Together these used 13 vCPU-hours."]}}